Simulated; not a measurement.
{"material": "amorphous AlN", "defect": "Ti in place of Al", "method": "These results are calculated by density functional theory, in the hybrid HSE06 unless a key names another functional. The film is modelled by 6 periodic cells, with no surface, which were chosen from 12 for a low energy and a wide gap. First the learned potential PET-MAD-S 1.6 quenched them from the melt at about 100 K/ps, with springs to keep hot anions from pairing. r²SCAN then aged each by keeping whichever of over 100 local disturbances lowered it, and r²SCAN+rVV10 relaxed it to zero stress. Plain r²SCAN then relaxed its atoms once more. Each site is a random Al atom of a cell. The film only relaxes about the defect, and isn't melted or annealed with it, so an impurity that was there during growth may be bonded otherwise. Our plane-wave PAW DFT code relaxed each charge at fixed volume and spin, first in r²SCAN (500 eV) from distorted starts and from the neighbouring charges' structures, and then in HSE06 (450 eV) from the best of those, at the k-point (¼, ¼, ¼), with Γ too for the band edges. Spin–orbit coupling and zero-point motion are left out. Charged cells have Kumagai and Oba's correction, and vertical levels that of Gake et al., both in our own code, with the film's dielectric constants from perturbation theory in r²SCAN, at Γ in one to three of its cells.", "known_error": "In our tests, mostly on vacancies, H and main-group guests in oxides and nitrides, a site's thermodynamic level in HSE06 moved by 0.05 eV in VASP at the same structures (root mean square), by 0.2 in a cell four times as large, and by 0.2 with 60% more starts, which moved a mean of six sites by 0.1. Most hardly moved, and a few by 1 eV or more. Those starts moved HSE06's vertical levels by 0.4 eV, and formation energies in both HSE06 and r²SCAN by 0.2, apart from two sites in Si₃N₄. Where we compared them, HSE06's gaps of such cells lay from about 1.5 eV under measured ones (SiO₂ and AlN) to about 1 over (Nb₂O₅), so whether a level near an edge is in a real film's gap isn't settled.", "check_against_measurements": "We found no measured level of an identified defect in an amorphous nitride. In HSE06, eleven vertical levels in amorphous oxides were 0.9 eV from measured absorption, photoemission and detrapping energies (root mean square), which misses our bar of 0.6, though an absorption also has the attraction that these leave out. The error in a change was 1.2 eV, against 2.1 for predicting none. HSE06's thermodynamic levels in two silicate glasses failed against redox potentials in melts: under 80% of pairs were in order, and changes were worse than predicting none. A melt compensates each charge and these cells don't, and the errors follow the defect's charge, by about 1 eV for each unit.", "definitions": "A level is the Fermi level at which two relaxed charges are equal in energy, whatever barrier lies between them. A vertical level keeps the atoms of its first charge, and has no attraction between electron and hole. Each method's edges are its own highest filled and lowest empty levels of the same cell with nothing added. They can be tail states, and they and the film's own traps can lie on the miscoordinated atoms that a fast quench leaves. U is the level at which a charge gains an electron less that at which it loses one. It is given only at sites where every carrier is on or beside the defect, and the spin on the Ti changes in both steps with no bond between anions made or broken, so its mean needn't be the difference of the mean levels. A carrier counts as spread if under about half of it lies in a sphere of 15 atoms' volume. So small a cell can't hold a shallow, hydrogen-like state. A state with no unpaired electron is spin-restricted. Each method has its own state of each charge, which is the lowest that it found, except that one with a spread carrier has to be 0.7 eV lower to count, and one with a carrier trapped elsewhere 0.5 eV. Charges that weren't tried can be lower, as the film itself can trap further carriers. A bond is any contact within 0.45 Å of the covalent radii's sum that no third atom bridges at over 80°. Formation energies have the Fermi level at the method's own valence edge, and exchange atoms with ω-Ti and fcc Al. They leave out what the glass itself gained, where undoing the defect shows a gain. If the Ti held all the change, its formal valence would be the charge plus 3. An atom's spin or share is that in its Voronoi cell.", "charges_tried": ["+1", "0", "−1"], "site": "3 of 6", "place_angstrom": [7.85, 10.58, 8.71], "bonds_of_the_Al_that_was_there_in_r2scan": "N at 1.85, N at 1.86, N at 1.92, N at 2.00 Å", "the_host_cells_atoms_by_number_of_bonds_in_r2scan": {"Al": {"4": 52, "5": 2}, "N": {"3": 3, "4": 48, "5": 3}}, "structure_before_relaxing_made_from_the_r2scan_host": {"lattice_angstrom": [[10.705, 0.008, -0.05], [0.007, 10.596, -0.036], [-0.052, -0.034, 10.426]], "positions_angstrom": {"Al1": [0.18, 5.6, 6.19], "Al2": [9.74, 8.95, 0.03], "Al3": [0.81, 7.41, 4.49], "Al4": [8.64, 6.79, 5.51], "Al5": [9.98, 5.23, 3.28], "Al6": [3.62, 3.82, 0.92], "Al7": [7.0, 4.4, 2.62], "Al8": [1.84, 9.58, 0.05], "Al9": [10.07, 8.92, 7.12], "Al10": [5.59, 8.86, 8.34], "Al11": [6.46, 2.64, 7.84], "Al12": [5.96, 7.33, 3.9], "Al13": [3.19, 8.7, 2.7], "Al14": [0.47, 6.68, 9.17], "Al15": [4.3, 9.15, 5.43], "Al16": [2.91, 1.41, 4.51], "Al17": [7.41, 5.04, 7.98], "Al18": [2.12, 4.31, 3.84], "Al19": [-0.01, 2.29, 3.28], "Al20": [10.33, 1.39, 9.77], "Al21": [5.8, 7.03, 6.64], "Al22": [6.03, 1.78, 0.34], "Al23": [1.86, 9.56, 5.66], "Al24": [9.73, 3.55, 8.34], "Al25": [4.44, 5.4, 8.62], "Al26": [6.27, 4.8, 10.29], "Al27": [8.94, 8.24, 2.96], "Al28": [2.64, 1.92, 9.81], "Al29": [7.32, 9.58, 5.58], "Al30": [3.19, 8.3, 8.06], "Al31": [1.85, 4.06, 8.41], "Al32": [8.57, 0.94, 3.85], "Al33": [0.53, 4.23, 0.77], "Al34": [9.81, 0.95, 6.47], "Al35": [3.13, 6.24, 6.01], "Al36": [1.28, 0.94, 7.89], "Al37": [5.68, 10.45, 3.06], "Al38": [5.76, 1.91, 4.73], "Al39": [8.4, 3.54, 5.39], "Al40": [3.64, 7.24, 0.07], "Al41": [3.62, 3.23, 6.63], "Al42": [4.62, 9.96, 0.2], "Al43": [8.93, 6.2, 0.75], "Al44": [4.25, 5.97, 2.02], "Al45": [0.58, 10.03, 2.76], "Al46": [4.13, 0.78, 7.37], "Al47": [8.62, 3.26, 1.11], "Al48": [0.91, 7.22, 1.64], "Al49": [5.06, 4.71, 4.13], "Al50": [3.23, 1.11, 2.06], "Al51": [6.83, 8.67, 0.51], "Al52": [8.11, 7.39, 8.66], "Al53": [8.48, 0.32, 1.46], "N54": [9.85, 3.17, 10.23], "N55": [0.58, 10.27, 6.71], "N56": [6.72, 3.4, 0.99], "N57": [0.59, 3.99, 2.74], "N58": [9.0, 1.91, 2.27], "N59": [4.45, 5.41, 0.15], "N60": [7.79, 5.81, 9.69], "N61": [6.46, 10.6, 1.27], "N62": [7.19, 8.9, 9.14], "N63": [4.9, 6.19, 5.27], "N64": [6.61, 1.32, 9.07], "N65": [4.46, 1.24, 3.45], "N66": [10.4, 7.02, 3.04], "N67": [0.54, 9.0, 1.15], "N68": [2.75, 3.11, 5.08], "N69": [5.2, 2.13, 6.54], "N70": [2.11, 7.81, 9.44], "N71": [4.82, 8.82, 3.64], "N72": [5.82, 8.92, 6.45], "N73": [8.43, 8.01, 1.15], "N74": [1.66, 8.97, 3.89], "N75": [5.11, 8.23, 0.43], "N76": [7.69, 7.96, 4.39], "N77": [6.9, 0.4, 4.43], "N78": [9.37, 5.09, 5.05], "N79": [5.91, 5.89, 2.78], "N80": [3.18, 10.01, 1.32], "N81": [4.1, 2.0, 0.57], "N82": [2.02, 3.67, 10.25], "N83": [10.42, 1.91, 7.93], "N84": [4.74, 7.16, 8.19], "N85": [9.12, 0.07, 10.19], "N86": [3.3, 0.11, 5.81], "N87": [2.81, 7.11, 1.82], "N88": [0.28, 5.02, 7.99], "N89": [6.64, 3.56, 4.31], "N90": [1.51, 1.14, 3.07], "N91": [8.14, 3.51, 7.27], "N92": [2.87, 8.1, 6.28], "N93": [10.35, 7.49, 5.97], "N94": [7.57, 6.6, 7.03], "N95": [9.39, 10.05, 2.99], "N96": [3.17, 4.89, 7.42], "N97": [8.66, 4.9, 2.04], "N98": [3.66, 4.38, 2.74], "N99": [1.35, 0.59, 9.76], "N100": [5.85, 4.27, 8.54], "N101": [9.58, 2.03, 4.94], "N102": [4.12, 9.98, 8.68], "N103": [2.76, 2.12, 7.95], "N104": [9.89, 8.01, 8.79], "N105": [0.11, 6.04, 0.43], "N106": [8.57, 10.18, 6.89], "N107": [1.65, 5.79, 4.98], "Ti108": [7.85, 10.58, 8.71]}}, "gap_in_hse06_ev": 3.42, "gap_in_r2scan_ev": 2.65, "levels": [{"charges": "+1/0", "above_valence_edge_in_hse06_ev": 2.53, "below_conduction_edge_in_hse06_ev": 0.9, "above_valence_edge_in_r2scan_ev": 2.13}, {"charges": "0/−1", "above_valence_edge_in_hse06_ev": 3.36, "below_conduction_edge_in_hse06_ev": 0.07, "above_valence_edge_in_r2scan_ev": 2.54, "notes_on_hse06": ["Here a carrier lies mainly on the film's atoms beyond the defect's first neighbours at charge −1, in a trap that the film has anyway or that the defect made."]}], "vertical_levels": [{"from_charge": "+1", "to_charge": "0", "above_valence_edge_in_hse06_ev": 3.45, "below_conduction_edge_in_hse06_ev": -0.03, "notes_on_hse06": ["Here it lies within the conduction band."]}, {"from_charge": "0", "to_charge": "+1", "above_valence_edge_in_hse06_ev": 1.59, "below_conduction_edge_in_hse06_ev": 1.83}], "states_in_hse06": [{"charge": "+1", "unpaired_electrons": 0, "lowest_of_the_charges_tried_at_fermi_levels": "below 2.53 eV", "formation_energy_in_r2scan_ev": -1.48, "correction_included_in_hse06_ev": 0.29, "bonds_of_the_added_Ti": "N at 1.85, N at 1.87, N at 1.96, N at 2.03 Å", "unpaired_electrons_tried_in_either_method": [0], "starts": {"HSE06": 1, "r²SCAN": 7}, "largest_force_ev_per_angstrom": 0.006, "relaxed_positions_of_atoms_that_moved_over_0.15_angstrom": {"Al42": [4.54, 10.07, 0.12], "Al49": [4.9, 4.56, 4.16], "N68": [3.17, 3.27, 4.96], "N75": [5.13, 8.36, 0.17]}}, {"charge": "0", "unpaired_electrons": 1, "carriers": "on or beside the defect", "lowest_of_the_charges_tried_at_fermi_levels": "above 2.53 eV and below 3.36 eV", "formation_energy_in_r2scan_ev": 0.65, "bonds_of_the_added_Ti": "N at 1.91, N at 2.03, N at 2.06, N at 2.12 Å", "atoms_with_most_spin": [{"atom": "Ti108", "spin": 0.88}], "unpaired_electrons_tried_in_either_method": [1], "starts": {"HSE06": 2, "r²SCAN": 9}, "largest_force_ev_per_angstrom": 0.022, "relaxed_positions_of_atoms_that_moved_over_0.15_angstrom": {"N83": [10.31, 1.81, 7.96], "N106": [8.63, 10.09, 6.71], "Ti108": [7.91, 10.75, 8.6]}}, {"charge": "−1", "unpaired_electrons": 0, "carriers": "some trapped elsewhere in the film", "lowest_of_the_charges_tried_at_fermi_levels": "above 3.36 eV", "formation_energy_in_r2scan_ev": 3.19, "correction_included_in_hse06_ev": 0.22, "bonds_of_the_added_Ti": "N at 1.85, N at 1.88, N at 1.97, N at 2.04 Å", "shortest_new_or_shortened_unbridged_contacts_between_the_films_cations": ["Al41–Al49 at 2.62 Å"], "trapped_pairs": [{"what": "a pair of electrons", "mainly_on": [{"atom": "Al49", "share": 0.27, "from_the_added_atom_angstrom": 6.8, "bonds": "N at 1.87, N at 1.98, N at 2.03, Al at 2.62 Å"}, {"atom": "Al41", "share": 0.16, "from_the_added_atom_angstrom": 6.0, "bonds": "N at 1.85, N at 1.95, N at 2.02, Al at 2.62 Å"}, {"atom": "N68", "share": 0.11, "from_the_added_atom_angstrom": 6.8, "bonds": "Al at 1.78, Al at 1.84, Al at 1.85 Å"}]}], "other_minima": [{"uncorrected_energy_over_this_in_hse06_ev": 0.02, "unpaired_electrons": 2}, {"uncorrected_energy_over_this_in_hse06_ev": 0.69, "unpaired_electrons": 2}, {"uncorrected_energy_over_this_in_hse06_ev": 1.15, "unpaired_electrons": 0, "carriers": "on or beside the defect"}], "unpaired_electrons_tried_in_either_method": [0, 2], "starts": {"HSE06": 4, "r²SCAN": 14}, "largest_force_ev_per_angstrom": 0.052, "relaxed_positions_of_atoms_that_moved_over_0.15_angstrom": {"Al6": [3.57, 3.78, 0.71], "Al10": [5.52, 8.9, 8.54], "Al21": [5.88, 7.21, 6.73], "Al31": [1.91, 3.93, 8.23], "Al41": [3.66, 3.42, 6.19], "Al42": [4.46, 10.18, 0.12], "Al44": [4.06, 5.72, 2.14], "Al46": [3.99, 0.84, 7.27], "Al49": [5.25, 4.77, 4.61], "Al51": [6.83, 8.85, 0.54], "N63": [5.03, 6.48, 5.35], "N68": [2.22, 2.93, 5.14], "N72": [5.83, 9.07, 6.56], "N75": [5.12, 8.47, 0.18], "N79": [5.72, 5.78, 2.91], "N81": [4.12, 1.86, 0.44], "N82": [1.99, 3.59, 10.11], "N83": [10.28, 1.8, 7.97], "N89": [6.8, 3.56, 4.37], "N98": [3.29, 4.14, 2.44]}}]}